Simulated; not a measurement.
{"formula": "CdSnAsP", "space_group": "I2_12_12_1", "property": "point defect", "of": {"defect": "O on P's site"}, "method": {"name": "r²SCAN+rVV10 supercell at one k-point, searched from several starting structures in PBEsol, corrected for its size, and set against HSE06's band edges", "program": "VASP 6.6.1, with our DFT code for the band edges and the permittivity, and pydefect 0.10.1 for the correction", "known_error": "Twenty donors' levels were 0.15 eV from measured ones on average, but the seven deeper than 0.1 eV were 0.4 off and the worst 1.4; formation energies were 0.5 eV off for Schottky and Frenkel pairs, nearly all in halides, and a like calculation of neutral oxygen vacancies was 0.8 eV off."}, "notes": ["Charges from +1 to −1 were calculated, in a supercell of 48 atoms whose images lie 11.2 Å apart. There, at one mean-value k-point, away from Γ, VASP relaxed eight defect structures with PBEsol, and then, with r²SCAN+rVV10, the best at each charge that the defect held. A relaxation stops, often at its first step in the second functional, once it is predicted to gain under 4 meV more in the first or 8 meV in the second, and that gain is counted. One that runs out of steps may have up to 50 meV left. The size correction (after Kumagai and Oba) uses a static permittivity of 13.5 to 14.3 by axis, from our DFT code's perturbation theory with r²SCAN. That functional gives this crystal a direct gap of only 0.42 eV, so the permittivity is a rough one, from a coarse k-mesh that avoids the points of high symmetry.", "O₂ is taken as no richer than at 1000 K and 1 bar, and all else is at 0 K."], "caution": "Some of these results are doubtful; see the notes after them.", "structure": {"cell": {"a": 5.967, "b": 6.04, "c": 11.78}, "sites": [["Cd", "4c", 0, 0.25, 0.1157], ["Sn", "4c", 0, 0.25, 0.6237], ["As", "4a", 0.2479, 0, 0.25], ["P", "4b", 0.25, 0.5122, 0]], "relaxed_in": "r²SCAN+rVV10", "starting_structure": "a calculated one, made by putting other elements into a structure from the Materials Project or the Crystallography Open Database and relaxing it with the learned potential PET-OMat"}, "values": {"host_band_gap_eV": 0.75, "stable_charges": [1, -1], "further_charges_may_be_stable": true, "transition_levels": [{"charges": "+1/-1", "above_valence_band_eV": 0.67, "below_conduction_band_eV": 0.07}], "formation_energy_with_fermi_level_at_valence_band_top_eV": {"+1": 1.35, "0": 2.07, "-1": 2.69}, "formation_energy_with_fermi_level_in_mid_gap_eV": 1.72, "growth_for_these_energies": {"favours_the_defect": "most", "chemical_potentials_from_elements_at_0_K_eV": {"O": -3.32, "P": -0.32}, "in_equilibrium_with": ["elemental Sn", "solid CdSnAs₂ from the Materials Project", "solid Cd₃As₂ from the Materials Project", "solid Cd₂P₂O₇ from the Materials Project"]}}, "ground_state": {"method": "r²SCAN+rVV10", "program": "our DFT code", "energy_above_hull_meV_per_atom": 4, "magnetic_order": "none"}, "notes_on_the_results": {"notes": ["Aligned by the mean electrostatic potential, HSE06's valence-band top lies 0.19 eV below r²SCAN+rVV10's, and its conduction-band bottom 0.16 eV above r²SCAN+rVV10's, whose gap is 0.39 eV with the supercell's settings. These values leave out spin–orbit coupling, which narrows the ground state's gap by 0.04 eV. Unless it is said below, a deep level stays put while those edges move, so its depth changes by that edge's shift.", "The level (+1/−1) takes more than one electron at once, but there the charge 0 lies 0.05 eV higher, so near that a negative U isn't shown.", "At a charge of +1, it has 2 Sn at 2.16 Å and 2 Cd at 2.54 to 2.57 Å, where P had 2 Sn at 2.53 Å and 2 Cd at 2.57 Å, and lies 0.3 Å off the site. At a charge of −1, it has 2 Sn at 2.02 to 2.69 Å and 2 Cd at 2.28 to 2.37 Å, where P had 2 Sn at 2.53 Å and 2 Cd at 2.57 Å, and lies 0.7 Å off the site.", "These energies put the crystal 4 meV per atom above its competing phases of other formulas, which is within the functional's error, so it is taken as level with them, which narrows the chemical potentials' range or fixes them.", "The level (+1/−1) lies so near the conduction-band bottom that the charge −1 may not be stable. Only the nearest neighbours are listed, so longer bonds may be left out.", "Another form of this crystal is 2 meV per atom lower, so this one may be unstable to a distortion that this supercell can't hold.", "The remaining notes are on the crystal's structure and ground state.", "In r²SCAN+rVV10, a gap as narrow as this crystal's is often half the real one, or less."]}, "run_times": {"this_property": ["Our DFT code, r²SCAN single point, 2 runs (8 atoms): 11 s (48 k-points) and 15 s (200 k-points) on 4 vCPUs (AMD EPYC).", "Our DFT code, r²SCAN single point with band energies (8 atoms, 135 k-points, bands at 115 k-points): 12 s on 16 vCPUs (AMD EPYC).", "Our DFT code, r²SCAN single point with band energies, 2 runs (8 atoms, bands at 4 k-points): 9 s (5×5×5 k-mesh) and 16 s (135 k-points) on 4 vCPUs (AMD EPYC).", "Our DFT code, HSE06 single point (8 atoms, 75 k-points): 52 s on 16 vCPUs (AMD EPYC).", "Our DFT code, r²SCAN DFPT permittivity and Born charges with their ground state (8 atoms, 48 k-points): 4.8 min on 4 vCPUs (AMD EPYC).", "Our DFT code, r²SCAN DFPT Γ-point phonons with their ground state (8 atoms, 48 k-points): 12 min on 16 vCPUs (AMD EPYC).", "pydefect, finite-size charge corrections, 7 runs: 2 s each on 4 vCPUs (AMD EPYC), summing to 14 s.", "Its runs, timed or not, include those on the perfect crystal, and any on an element, but not those behind its hull of competing phases."]}}